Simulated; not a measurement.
{"formula": "MnMoO4", "space_group": "Cmcm", "property": "relaxed structure and formation energy", "method": {"name": "r²SCAN+U (U = 1.7 eV on Mn and 2.7 eV on Mo)", "program": "dft", "known_error": "On oxides and halides with a U in our tests, it missed measured formation enthalpies by 0.03 eV per atom and volumes by 1% on average. Its competing phases and elements may have used any of our builds. Put on one zero, their energies agreed within 0.13 meV per atom in nine of ten, but about one magnetic run in fifty ended in another state."}, "notes": ["The hull is built from a list of measured and predicted phases of these elements, in the same method. Most of those were relaxed by a learned potential and then loosely by DFT, which in a few left the potential's cell as it was.", "The energies of the metals with a U, and of O₂, F₂ and Cl₂, each have a shift that is fitted to measured formation enthalpies.", "A label such as O1 counts that element's sites, in the structure's order.", "The formation energy is relative to Mn's fitted energy, Mo's fitted energy and O₂'s fitted energy.", "Its gap is called direct or indirect in the zone of the magnetic cell, which is twice as large as the crystal's primitive cell and folds its bands.", "In our tests on oxides of divalent Mn or Ni, the gap in r²SCAN with a U was mostly too narrow, by up to 1.8 eV.", "r²SCAN+U can choose the wrong magnetic order, or give one to a crystal that really has none."], "values": {"formation_energy_eV_per_atom": -2.047, "energy_above_hull_meV_per_atom": 20, "band_gap_eV": 2.9, "gap_is_direct": false, "least_direct_gap_eV": 2.92, "density_g_per_cm3": 4.22, "volume_Å3_per_atom": 14.11, "magnetic_order": "antiferromagnetic", "kind_of_order_is_decided_in_this_method": true, "net_moment_μB_per_formula_unit": 0.0, "dimensions_of_bonding": 3, "is_polar": false, "nearest_neighbours_Å": {"Mo–O": 1.74, "Mn–O": 2.11}, "neighbours": {"Mn": "6 O (2 at 2.11 and 4 at 2.20 Å) [MnO₆ octahedron, angles 82 to 98°]", "Mo": "4 O (2 at 1.74 and 2 at 1.81 Å) [MoO₄ tetrahedron]", "O1": "1 Mo at 1.74 Å and 1 Mn at 2.11 Å (Mo–O–Mn 132°)", "O2": "1 Mo at 1.81 Å and 2 Mn at 2.20 Å"}, "shortest_distances_of_other_pairs_Å": {"Mn–Mn": 3.3, "Mn–Mo": 3.53}, "lowest_mixture_of_other_formulas": [{"formula": "Mo9O26", "space_group": "P2/c", "share_of_atoms": 0.486, "formation_energy_eV_per_atom": -1.916, "structure_is_from": "the Materials Project"}, {"formula": "Mn3O4", "space_group": "I4_1/amd", "share_of_atoms": 0.389, "formation_energy_eV_per_atom": -2.061}, {"formula": "MoO2", "space_group": "P4_2/mnm", "share_of_atoms": 0.125, "formation_energy_eV_per_atom": -2.052, "structure_is_from": "the Materials Project"}], "energy_above_that_mixture_meV_per_atom": -57}, "measured": ["Measured on MnMoO4 (α, C2/m): density 4.05 g/cm³ (297 K, pycnometry).", "Measured on MnMoO4 (C2/m): formation enthalpy -284.8 kcal/mol (298 K, solution calorimetry).", "Measured on MnMoO4 (C2/m): volume 14.23 Å³/atom (diffraction)."], "structure": {"cell": {"a": 5.853, "b": 8.766, "c": 6.599}, "sites": [["Mn", "4a", 0, 0, 0], ["Mo", "4c", 0, 0.3559, 0.25], ["O", "8f", 0, 0.2392, 0.0362], ["O", "8g", 0.2466, 0.9733, 0.25]], "relaxed_in": "r²SCAN+U (U = 1.7 eV on Mn and 2.7 eV on Mo)", "before_relaxation": {"source": "a calculated one from the Open Quantum Materials Database", "space_group": "Cmcm", "cell": {"a": 5.81, "b": 8.395, "c": 6.585}, "sites": [["Mn", "4a", 0, 0, 0], ["Mo", "4c", 0, 0.3679, 0.25], ["O", "8f", 0, 0.2497, 0.0288], ["O", "8g", 0.2419, 0.9899, 0.25]]}}, "notes_on_the_results": {"notes": ["DFT reaches this structure both by itself and after a learned potential has taken the relaxation's first steps. No distortion of lower symmetry was looked for, except any that an order of spins or orbitals brings, so the crystal may be unstable against one.", "Through its 6 O, Mn shares edges with 2 Mn, and corners with 6 Mo. Through its 4 O, Mo shares corners with 6 Mn.", "The crystal lies 20 meV per atom above another structure of this formula, one from the Materials Project in space group P2/c. That structure has a formation energy of −2.067 eV per atom and 11.4 Å³ per atom, and is listed with 12 atoms in its primitive cell. On its own mesh of k-points, that structure's gap is 1.2 eV in r²SCAN+U (a full calculation may find another magnetic order, and a gap that differs by about 1 eV).", "Another structure of this formula, a measured one (COD 1527061) in space group C2/m, lies 3 meV per atom below the crystal, which counts as a tie, and its volume is about 2% larger.", "Occupations of the d shells' natural orbitals, out of 1 for each spin, with U = 1.7 eV on Mn and 2.7 eV on Mo: Mn, majority 1.00, 0.99 × 2, 0.98, 0.97 and minority 0.09, 0.08, 0.03 × 2, 0.02; Mo, 0.41, 0.40 × 2, 0.39, 0.38 in both spins."]}, "run_times": {"relaxation_and_ground_state": ["The learned potential PET-OMat, first guess at the structure, which DFT may not use (12 atoms): 9 s on 4 vCPUs (AMD EPYC).", "r²SCAN+U single point, 11 runs (spin-polarised): from 9 s (12 atoms, 72 k-points, light settings) to 32 s (24 atoms, 30 k-points, light settings) on 4 vCPUs (AMD EPYC), summing to 3.2 min.", "r²SCAN+U single point, 4 runs (24 atoms, spin-polarised): from 8 s (32 k-points, light settings) to 15 s (120 k-points) on 16 vCPUs (AMD EPYC), summing to 44 s.", "r²SCAN+U relaxation, 2 runs (12 atoms, spin-polarised, 6 steps): 19 s (45 k-points) and 20 s (48 k-points) on 4 vCPUs (AMD EPYC).", "r²SCAN+U relaxation (24 atoms, 120 k-points, spin-polarised, 4 steps): 24 s on 16 vCPUs (AMD EPYC).", "r²SCAN+U single point with band energies, 3 runs (24 atoms, 120 k-points, spin-polarised): from 18 s (bands at 6 k-points) to 29 s (bands at 10 k-points) on 16 vCPUs, summing to 73 s.", "Together these used 53 vCPU-minutes."]}}